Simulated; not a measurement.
{"defect": "a vacancy of Ga", "passivant": "3 H", "place": "3.3 Å into the GaN from interface 1, the Ga face, (0001), of GaN under SiO₂", "stack": "SiO₂ on the polar faces of GaN", "series": ["H at one Ga vacancy (at Ga116, a vacancy of Ga) in a stack of SiO₂ on the polar faces of GaN, by the number of passivating atoms"], "model": "The clean cell has 266 atoms and is 11.5 × 11.5 Å in the plane. It repeats 12 Å of GaN and 13 Å of amorphous SiO₂, with no vacuum. In the plane the GaN has r²SCAN's lattice constant (a = 3.184 Å). The film is one small, fully bonded network of about 2.3 g/cm³, which stands in for the glass. Interface 1 has 12 Ga–O bonds to the film. Interface 2 has seven N–Si and four N–Ga bonds to the film, with four Ga atoms in the film beside it. Both faces' bonding was chosen by counting electrons, to fill every bond and to offset the crystal's polarisation. The cell has one threefold Ga atom and three threefold O atoms. The cell is one of 48 networks that were annealed by switching bonds under a model of springs, with six H atoms on chosen sorts of site. The learned potential PET-MAD relaxed the lowest, and r²SCAN chose among eight for a low energy, a clean gap, a small field in the channel and a usual density. The cell was aged until 47 anneals and pushes with PET-MAD proposed nothing that r²SCAN put 0.01 eV lower. r²SCAN then relaxed its atoms and its period. A real interface has many local structures, and this is only one.", "method": "Plane-wave PAW DFT in our DFT code, with waves that fade out about a cutoff of 510 eV and end at 561, the one k-point (¼, ¼, ¼) and 0.01 eV of Gaussian smearing. The meta-GGA r²SCAN and the screened hybrid HSE06 each relaxed all the atoms, at a fixed lattice. The learned potential PET-MAD, which knows no charge, relaxed 84 starts of the bare defect and 62 with the passivant, and proposed their forms. Rough neutral single points, and then the relaxed states' orbitals, suggested which charges could be stable with the Fermi level between about -0.3 and 3.5 eV on HSE06's scale below. No charge past ±4 was tried, nor past ±2 in a cell that differs from the clean one only by an O atom or an added H. This case is an exception, as its search went on to +6. r²SCAN relaxed the likeliest forms, and any that were built by rule, with the charge +4, +3, +2, +1, 0, −1, −2 or −3 when bare and +6, +3, +2, +1 or 0 with the passivant. In each charge that the bare defect or the passivated one held, it also relaxed any new form among the lowest two that another learned potential found from those forms and 32 or more distortions. For the bare and the passivated defect that search had two rounds, whose starts and forms are counted together, repeats included. The second had more and other distortions, and handed up to twice as many forms to r²SCAN. HSE06 relaxed the lowest of them, and further starts. Each charge's lowest state was then solved again with a free spin and a search for lower electronic states. A charge counts only if it stays at the defect, and its periodic images are removed by this study's own solution of Komsa and Pasquarello's model for layered dielectrics. The single points are only of the charges that HSE06 holds. So small a cell can't show a shallow level. A layer's band edges are calculated apart, in the same functional on a k-mesh, and lined up by the potential at its inner atoms. They are the bulk material's, and lack a thin layer's confinement, though a monolayer's are those of the lone sheet. A crystal's have r²SCAN's shift from spin–orbit coupling, which nothing else has, and a glass's lie in the tails of its bands. No energy has vibrations or temperature.", "known_errors": "Against 10 measured activation energies of H₂'s reaction with dangling bonds and of the H's loss, with zero-point terms, HSE06 was 0.35 eV off on average (16% of their size). That missed our marks, but beat predicting no change between like cases. The others' mean misses were: HISS 0.36 eV (17%), r²SCAN 0.39 eV (18%). At the Si and Ge of a channel, its barriers counted from H₂ in the gas were on average 0.33 eV too low (21%), and its energies to free an H atom 0.48 eV too high (18%). Some of the measured barriers count from H₂ dissolved in the oxide, which could move that first error by 0.1 eV (6%) either way. Those are all in Si, SiGe, SiC or SiO₂, and no other material's, passivant's or step's energy was checked. r²SCAN's anharmonic X–H stretches were on average 2.6% from 12 measured ones, some of them on free surfaces. That failed our check, as it did no better between like cases than predicting no change. Against 10 measured levels of dangling bonds at Si and SiC under SiO₂, HSE06 was 0.58 eV off on average (28% of the gap). That failed our check, as it did no better between like cases than predicting no change. On Si its +1/0 levels were on average 0.31 eV too low (28%), and its 0/−1 levels 0.13 eV too high (12%). On SiC those of a C adatom over a second-layer C, which may not be the measured centre, were 2.01 eV too high (62%). On the hollow site, which was tried afterwards, its +1/0 level was 0.43 eV too low (13%), and its 0/−1 level 0.92 eV too high (28%). Against 46 measured levels of main-group defects in bulk crystals, placed in the middle of such stacks' channels, HSE06 gave a value for 43, and was 0.13 eV off on average (7% of the gap). That missed our marks, but beat predicting no change between like cases. Against 24 measured levels of transition metals placed likewise, HSE06 was 0.18 eV off on average (13% of the gap). That passed our check. Against 9 measured levels in insulators, which are less surely assigned, HSE06 gave a value for 7, and was 0.54 eV off on average (8% of the insulator's calculated gap), mostly too low. That missed our marks, but beat predicting no change between like cases. Against 36 measured valence offsets at insulators, HSE06 was 0.73 eV off on average (36% of their size), mostly too low. That missed our marks, but beat predicting no change between like cases. HSE06's isotropic hyperfine couplings were a median of 22% from 9 measured ones. That missed our marks, but beat predicting no change between like cases. This stack's HSE06 barrier for holes from GaN into amorphous SiO₂, at its (0001) face, is 1.16 eV (53%) under the median of 4 laboratories' measurements, which span 1.4 eV. This stack's HSE06 barrier for holes from GaN into amorphous SiO₂, at its (000-1) face, is 1.60 eV (60%) under the median of 2 laboratories' measurements, which span 1.1 eV. This stack's HSE06 barrier for electrons from GaN into amorphous SiO₂, at its (0001) face, is 0.31 eV (11%) over one laboratory's measurement. This stack's HSE06 barrier for electrons from GaN into amorphous SiO₂, at its (000-1) face, is 1.10 eV (52%) over one laboratory's measurement. A 4×4 k-mesh moved r²SCAN's formation energies of seven defects by up to 0.03 eV (about 1%) in a stack on Si that is 12 Å wide, and a Si vacancy's by 0.18 eV (about 5%) in one of 11 Å. The search for forms had one round unless the method says two, and it can miss a lower one, above all in a glass. After one round, a harder search put some charge over 0.1 eV lower in r²SCAN in 18 of 70 random defects, by 0.55 eV on average (19% of those formation energies) and up to 1.3. After two, a third round did so in 8 of 50 others, by 0.47 eV on average (23% of those formation energies) and up to 1.0. A state with fewer than two unpaired electrons had our DFT code's light search for lower electronic states, and its standard one lowered none of 180 such states. In 139 defects, VASP's r²SCAN levels on the same structures differed by 0.02 eV on average (0.8% of the first layer's HSE06 gap). In 73 cases drawn at random, a wider search from another seed found a passivated form over 0.1 eV lower in r²SCAN for 21, by up to 3.44 eV (74% of its binding energy). In 69 cases, VASP's r²SCAN binding energy on the same structures differed by 0.03 eV on average (0.5%).", "notes": ["The lone interstitial: In HSE06's charge +1 it brings the new bonds N8–Ga53 and N68–H267. In HSE06's charge −1 it brings the new bonds Ga48–H267, Ga55–H267 and Ga58–H267.", "Bare: In HSE06's charge +4, +3 and +2 a neighbouring N has moved into the vacant site and left its own, which makes another defect. So a level between such a charge and another joins two different defects.", "Bare: HSE06's charge +1 has opposed spins, and is a broken-symmetry state.", "Bare: At a level outside the gap of GaN, one of the two charges would in time give its carrier to those bands. It stays at the defect here, since this thin cell's gap is wider or its own atoms hold it."], "conventions": "Edges, levels and orbitals count from each functional's own valence edge of GaN, where that layer comes nearest to the bare defect, though a lone interstitial inside that layer counts from the edge at its own place. A built-in field makes that edge vary with depth, which moves any energy that changes the charge. A binding energy is what it takes to remove the passivant, and a reaction energy is negative where passivation gives energy off. An energy at an edge or at mid-gap has the Fermi level there in GaN, and each defect in its lowest held charge. Atoms keep their numbers in the clean stack, added ones follow those, and z runs across the layers. Each near atom is at its periodic image nearest the defect, so a bond may cross the cell's edge. An IAO charge is an atom's charge in our DFT code's intrinsic atomic orbitals.", "band_edges_eV": {"HSE06": {"GaN": {"valence": 0.0, "conduction": 3.21}, "amorphous SiO₂": {"valence": -1.03, "conduction": 6.45}}, "HISS": {"GaN": {"valence": 0.0, "conduction": 4.06}, "amorphous SiO₂": {"valence": -1.32, "conduction": 7.22}}, "TASK": {"GaN": {"valence": 0.0, "conduction": 3.11}, "amorphous SiO₂": {"valence": -0.9, "conduction": 7.6}}, "r²SCAN": {"GaN": {"valence": 0.0, "conduction": 2.36}, "amorphous SiO₂": {"valence": -0.76, "conduction": 5.61}}, "G₀W₀ from HSE06, in the bulk crystal, on HSE06's scale, with no like correction to the defect's levels": {"known_error": "G₀W₀'s edges aren't shown to be better than the hybrids'. It has no vertex terms or vibrations, its gap of Si is 1.41 eV, or 26% over the 1.12 measured at room temperature, and a start from r²SCAN made seven crystals' gaps 6 to 15% narrower.", "GaN": {"valence": -0.8, "conduction": 3.11}}}, "binding_energy_eV": {"against 3 free H atoms": {"with both in charge +1": {"HSE06": 13.88, "HISS": 13.92, "r²SCAN": 13.72}, "with both in charge 0": {"HSE06": 14.06, "HISS": 14.15, "r²SCAN": 13.83}, "at the valence edge": {"HSE06": 11.97, "HISS": 11.86, "r²SCAN": 13.32}, "at mid-gap": {"HSE06": 13.55, "HISS": 13.63, "r²SCAN": 13.24}, "at the conduction edge": {"HSE06": 9.37, "HISS": 8.31, "r²SCAN": 10.19}}, "against 3 separate atoms of interstitial H, as found at one place 4.8 Å into the GaN": {"at the valence edge, where HSE06 gives that the charge +1": {"HSE06": 3.1, "r²SCAN": 6.02}, "at mid-gap, where HSE06 gives that the charge +1": {"HSE06": 9.5, "r²SCAN": 9.48}, "at the conduction edge, where HSE06 gives that the charge −1": {"HSE06": 7.87, "r²SCAN": 9.14}}}, "reaction_energy_at_mid-gap_eV": {"exchanging atoms with H₂ molecules": {"HSE06": -6.76, "HISS": -6.85, "r²SCAN": -6.23}}, "effect on the gap of GaN": {"bare, it has a deep level in the gap; with the passivant, it has a deep level in the gap": ["HSE06", "HISS"], "bare, it has a deep level in the gap; with the passivant, it is neutral across the gap": ["TASK", "r²SCAN"]}, "lowest_held_charges_as_the_Fermi_level_rises_through_that_gap": {"bare": {"HSE06": ["+3", "+2", "0", "−1", "−2", "−3"], "HISS": ["+4", "+3", "+1", "0", "−1", "−2", "−3"], "TASK": ["+3", "0", "−1", "−2", "−3"], "r²SCAN": ["+3", "0", "−1", "−2", "−3"]}, "passivated": {"HSE06": ["+1", "0"], "HISS": ["+1", "0"], "TASK": ["0"], "r²SCAN": ["0"]}}, "charge_transition_levels_eV": {"bare": {"+4/+3": {"HSE06": -0.2, "HISS": 0.2, "TASK": -0.76}, "+3/+2": {"HSE06": 0.79, "HISS": 1.08, "TASK": 0.8, "r²SCAN": 0.37}, "+3/0": {"HSE06": 0.81, "HISS": 0.95, "TASK": 0.27, "r²SCAN": 0.17}, "+2/+1, which are never the lowest together in HSE06": {"HSE06": 1.12, "HISS": 0.78, "TASK": 0.1, "r²SCAN": 0.16}, "+2/0": {"HSE06": 0.82, "HISS": 0.88, "TASK": 0.0, "r²SCAN": 0.07}, "+1/0, which are never the lowest together in HSE06": {"HSE06": 0.52, "HISS": 0.98, "TASK": -0.09, "r²SCAN": -0.02}, "0/−1": {"HSE06": 1.1, "HISS": 1.51, "TASK": 0.31, "r²SCAN": 0.6}, "−1/−2": {"HSE06": 1.66, "HISS": 2.12, "TASK": 1.09, "r²SCAN": 1.16}, "−2/−3": {"HSE06": 2.19, "HISS": 2.69, "TASK": 1.65, "r²SCAN": 1.68}}, "passivated": {"+1/0": {"HSE06": 0.34, "HISS": 0.75, "TASK": -0.16, "r²SCAN": -0.13}}}, "agreement_of_the_functionals": {"spread_of_the_binding_energy_at_mid-gap": "0.39 eV, or 3% of HSE06's binding energy", "all_give_the_reaction_with_the_elements_one_sign": true}, "bare_at_mid-gap_in_HSE06": [{"charge": "−1", "net_spin_moment_mu_B": 2, "atoms": [{"atom": "N102", "bonds_angstrom": {"Ga118": 1.92, "Ga119": 1.933, "Ga87": 1.935}, "bond_angles_degrees": [114.3, 116.3, 117.4], "iao_charge": -0.57, "iao_charge_in_the_clean_stack": -0.85}, {"atom": "N98", "bonds_angstrom": {"Ga110": 1.93, "Ga113": 1.934, "Ga83": 1.936}, "bond_angles_degrees": [112.9, 115.7, 120.2], "iao_charge": -0.57, "iao_charge_in_the_clean_stack": -0.85}, {"atom": "N99", "bonds_angstrom": {"Ga84": 1.876, "Ga117": 1.88, "Ga111": 1.884}, "bond_angles_degrees": [110.3, 110.4, 113.9], "iao_charge": -0.91, "iao_charge_in_the_clean_stack": -0.86}, {"atom": "N131", "bonds_angstrom": {"Ga144": 1.804, "Ga147": 1.872, "Ga143": 1.887}, "bond_angles_degrees": [116.0, 118.4, 121.6], "iao_charge": -0.91, "iao_charge_in_the_clean_stack": -0.85}, {"atom": "Ga136", "bonds_angstrom": {"N129": 1.876, "N122": 1.901, "N121": 1.903}, "bond_angles_degrees": [112.8, 116.2, 119.8], "iao_charge": 0.97, "iao_charge_in_the_clean_stack": 0.96}, {"atom": "O153", "bonds_angstrom": {"Si185": 1.631, "Ga150": 1.847}, "bond_angles_degrees": [116.8], "iao_charge": -0.86, "iao_charge_in_the_clean_stack": -0.81}, {"atom": "Ga149", "bonds_angstrom": {"N123": 1.871, "N133": 1.891, "N135": 1.894}, "bond_angles_degrees": [113.8, 118.0, 118.1], "iao_charge": 0.98, "iao_charge_in_the_clean_stack": 0.98}, {"atom": "O152", "bonds_angstrom": {"Si201": 1.597, "Ga148": 1.807}, "bond_angles_degrees": [127.7], "iao_charge": -0.87, "iao_charge_in_the_clean_stack": -0.81}], "distances_across_the_defect_angstrom": {"N102–N99": 3.45, "N98–N99": 3.47, "N102–N98": 3.58, "N99–N131": 3.69, "N102–N131": 3.73, "N98–N131": 3.76}, "broken_bonds_angstrom": {"Ga136–O153": 2.84, "Ga149–O152": 3.14}, "largest_move_of_a_host_atom_angstrom": {"within 5 Å": 0.37, "beyond": 0.84}, "hirshfeld_spins": {"N98": 0.76, "N102": 0.75}, "hyperfine_couplings_MHz": [{"atom": "N102", "isotope": "N-14", "isotropic": 18.6, "principal_values": [-0.9, -0.8, 57.6]}, {"atom": "N98", "isotope": "N-14", "isotropic": 18.3, "principal_values": [-1.3, -1.2, 57.4]}, {"atom": "N99", "isotope": "N-14", "isotropic": 4.9, "principal_values": [3.0, 3.3, 8.3]}, {"atom": "N104", "isotope": "N-14", "isotropic": 3.0, "principal_values": [1.8, 1.8, 5.4]}], "localised_orbitals": [{"eV": 0.27, "spin": "up", "filling": 1.0, "share_on_the_near_atoms": 0.51, "largest_shares": {"N99": 0.22, "N131": 0.17, "H155": 0.06, "N97": 0.05}}, {"eV": 0.28, "spin": "down", "filling": 1.0, "share_on_the_near_atoms": 0.41, "largest_shares": {"N131": 0.17, "N99": 0.14, "H155": 0.12, "N125": 0.05}}, {"eV": 0.53, "spin": "up", "filling": 1.0, "share_on_the_near_atoms": 0.8, "largest_shares": {"N131": 0.45, "N99": 0.24}}, {"eV": 0.69, "spin": "down", "filling": 1.0, "share_on_the_near_atoms": 0.81, "largest_shares": {"N131": 0.39, "N99": 0.31}}, {"eV": 2.12, "spin": "down", "filling": 0.0, "share_on_the_near_atoms": 0.83, "largest_shares": {"N102": 0.4, "N98": 0.25}}, {"eV": 2.45, "spin": "down", "filling": 0.0, "share_on_the_near_atoms": 0.83, "largest_shares": {"N98": 0.44, "N102": 0.28}}], "included_correction_for_periodic_images_eV": 0.01}], "passivated_in_HSE06": [{"charge": "+1", "net_spin_moment_mu_B": 1, "atoms": [{"atom": "H267", "bonds_angstrom": {"N102": 1.013}, "iao_charge": 0.26}, {"atom": "H268", "bonds_angstrom": {"N98": 1.013}, "iao_charge": 0.26}, {"atom": "H269", "bonds_angstrom": {"N131": 1.02}, "iao_charge": 0.26}, {"atom": "N102", "bonds_angstrom": {"H267": 1.013, "Ga119": 1.959, "Ga118": 1.961, "Ga87": 1.981}, "bond_angles_degrees": [104.3, 105.2, 110.6, 111.1, 112.5, 112.8], "iao_charge": -0.81, "iao_charge_in_the_clean_stack": -0.85}, {"atom": "N98", "bonds_angstrom": {"H268": 1.013, "Ga110": 1.958, "Ga113": 1.959, "Ga83": 1.977}, "bond_angles_degrees": [103.9, 104.4, 109.7, 110.9, 112.9, 114.4], "iao_charge": -0.81, "iao_charge_in_the_clean_stack": -0.85}, {"atom": "N99", "bonds_angstrom": {"Ga117": 1.949, "Ga111": 1.954, "Ga84": 1.967}, "bond_angles_degrees": [113.7, 114.1, 117.0], "iao_charge": -0.61, "iao_charge_in_the_clean_stack": -0.86}, {"atom": "N131", "bonds_angstrom": {"H269": 1.02, "Ga144": 1.913, "Ga147": 1.999, "Ga143": 2.028}, "bond_angles_degrees": [99.5, 100.0, 100.9, 114.5, 117.8, 118.6], "iao_charge": -0.81, "iao_charge_in_the_clean_stack": -0.85}], "distances_across_the_defect_angstrom": {"N102–N98": 3.38, "N102–N99": 3.44, "N98–N99": 3.45, "N102–N131": 3.56, "N98–N131": 3.61, "N99–N131": 3.73}, "new_bonds_angstrom": {"N98–H268": 1.01, "N102–H267": 1.01, "N131–H269": 1.02}, "largest_move_of_a_host_atom_angstrom": {"within 5 Å": 0.29, "beyond": 0.07}, "hirshfeld_spins": {"N99": 0.73}, "hyperfine_couplings_MHz": [{"atom": "Ga117", "isotope": "Ga-69", "isotropic": -108.0, "principal_values": [-110.6, -108.0, -105.5]}, {"atom": "N99", "isotope": "N-14", "isotropic": 29.3, "principal_values": [-8.3, -8.2, 104.2]}, {"atom": "Ga111", "isotope": "Ga-69", "isotropic": -100.1, "principal_values": [-102.1, -100.4, -98.0]}, {"atom": "Ga84", "isotope": "Ga-69", "isotropic": -95.1, "principal_values": [-99.5, -96.2, -89.4]}], "localised_orbitals": [{"eV": 1.03, "spin": "down", "filling": 0.0, "share_on_the_near_atoms": 0.77, "largest_shares": {"N99": 0.63}}], "included_correction_for_periodic_images_eV": 0.1}, {"charge": "0", "net_spin_moment_mu_B": 0, "atoms": [{"atom": "H267", "bonds_angstrom": {"N102": 1.015}, "iao_charge": 0.27}, {"atom": "H268", "bonds_angstrom": {"N98": 1.015}, "iao_charge": 0.27}, {"atom": "H269", "bonds_angstrom": {"N99": 1.013}, "iao_charge": 0.27}, {"atom": "N102", "bonds_angstrom": {"H267": 1.015, "Ga118": 1.955, "Ga119": 1.957, "Ga87": 1.967}, "bond_angles_degrees": [102.0, 103.3, 111.5, 112.3, 113.4, 113.5], "iao_charge": -0.81, "iao_charge_in_the_clean_stack": -0.85}, {"atom": "N98", "bonds_angstrom": {"H268": 1.015, "Ga113": 1.953, "Ga110": 1.957, "Ga83": 1.963}, "bond_angles_degrees": [102.1, 102.3, 110.6, 112.5, 112.9, 115.3], "iao_charge": -0.81, "iao_charge_in_the_clean_stack": -0.85}, {"atom": "N99", "bonds_angstrom": {"H269": 1.013, "Ga117": 1.958, "Ga84": 1.96, "Ga111": 1.965}, "bond_angles_degrees": [105.1, 105.8, 107.5, 111.8, 112.3, 113.7], "iao_charge": -0.82, "iao_charge_in_the_clean_stack": -0.86}, {"atom": "N131", "bonds_angstrom": {"Ga144": 1.819, "Ga147": 1.908, "Ga143": 1.926}, "bond_angles_degrees": [113.4, 116.8, 117.4], "iao_charge": -0.93, "iao_charge_in_the_clean_stack": -0.85}], "distances_across_the_defect_angstrom": {"N102–N98": 3.39, "N102–N99": 3.4, "N98–N99": 3.41, "N102–N131": 3.47, "N98–N131": 3.52, "N99–N131": 3.59}, "new_bonds_angstrom": {"N98–H268": 1.01, "N99–H269": 1.01, "N102–H267": 1.01}, "largest_move_of_a_host_atom_angstrom": {"within 5 Å": 0.2, "beyond": 0.07}, "localised_orbitals": [{"eV": -0.23, "spin": "both", "filling": 1.0, "share_on_the_near_atoms": 0.58, "largest_shares": {"N131": 0.43, "O229": 0.11, "O241": 0.07}}], "included_correction_for_periodic_images_eV": -0.01, "near_atoms_angstrom": {"H267": [1.0, 0.3, -0.02], "H268": [-0.27, -1.01, -0.03], "H269": [-0.75, 0.73, -0.17], "N102": [1.87, 0.55, -0.48], "N98": [-0.49, -1.89, -0.49], "N99": [-1.43, 1.38, -0.53], "N131": [0.06, 0.0, 2.43], "Ga87": [1.74, 0.51, -2.45], "Ga144": [-1.26, 1.25, 2.49], "Ga83": [-0.47, -1.77, -2.45], "N71": [-0.03, 0.02, -3.09], "Ga84": [-1.35, 1.29, -2.49], "Ga118": [3.11, -0.78, 0.24], "Ga113": [0.84, -3.1, 0.29], "Ga110": [-2.27, -2.3, 0.22], "Ga111": [-3.16, 0.75, 0.16], "Ga119": [2.26, 2.34, 0.2], "Ga117": [-0.9, 3.14, 0.15], "Ga147": [1.81, 0.57, 2.94], "Ga143": [-0.51, -1.75, 3.01], "N126": [-3.05, 0.76, 2.08], "N125": [-2.21, -2.29, 2.13], "N134": [2.31, 2.32, 2.13]}}], "hydrogen's_vibrations_in_r²SCAN": {"charge": "0", "stretches_with_only_that_bond's_atoms_moving_per_cm": [{"bond": "N99–H269", "length_angstrom": 1.015, "with_H": {"harmonic": 3495, "anharmonic_fundamental": 3343}, "with_D": {"harmonic": 2554, "anharmonic_fundamental": 2472}}], "harmonic_modes_of_its_H_with_all_other_atoms_held_per_cm": [765, 781, 798, 951, 971, 979, 3342, 3357, 3394], "their_zero_point_energy_eV": {"H": 0.951, "D": 0.673}}, "higher_forms_with_the_passivant": {"charge +1": {"r²SCAN": [{"eV_higher": 2.06, "net_spin_moment_mu_B": 1, "new_bonds_angstrom": {"N71–H269": 1.01, "Ga87–H269": 1.89, "N99–H267": 1.03, "N131–H268": 1.03}, "broken_bonds_angstrom": {"N71–Ga87": 2.8}}, {"eV_higher": 4.53, "net_spin_moment_mu_B": 1, "new_bonds_angstrom": {"N71–H268": 1.01, "Ga87–H268": 1.89, "N101–H269": 1.04, "N131–H267": 1.03}, "broken_bonds_angstrom": {"N71–Ga87": 2.82}}]}, "charge 0": {"r²SCAN": [{"eV_higher": 0.03, "net_spin_moment_mu_B": 0, "new_bonds_angstrom": {"N98–H268": 1.02, "N102–H267": 1.02, "N131–H269": 1.02}}, {"eV_higher": 0.12, "net_spin_moment_mu_B": 0, "new_bonds_angstrom": {"N98–H267": 1.02, "N99–H268": 1.02, "N131–H269": 1.03}}, {"eV_higher": 0.16, "net_spin_moment_mu_B": 0, "new_bonds_angstrom": {"N99–H268": 1.02, "N102–H267": 1.02, "N131–H269": 1.03}}, {"eV_higher": 0.25, "net_spin_moment_mu_B": 0, "new_bonds_angstrom": {"N99–H268": 1.02, "N102–H267": 1.02, "N131–H269": 1.03}, "broken_bonds_angstrom": {"Ga136–O153": 2.85, "Ga149–O152": 2.97}}, {"eV_higher": 2.56, "net_spin_moment_mu_B": 0, "new_bonds_angstrom": {"N71–H269": 1.01, "Ga83–H269": 1.88, "N99–H267": 1.03, "N131–H268": 1.03}, "broken_bonds_angstrom": {"N71–Ga83": 2.82, "Ga136–O153": 2.68, "Ga149–O152": 3.16}}, {"eV_higher": 5.45, "net_spin_moment_mu_B": 0, "new_bonds_angstrom": {"N71–H268": 1.03, "N101–H269": 1.03, "N131–H267": 1.03}, "broken_bonds_angstrom": {"N101–Ga113": 2.44, "Ga149–O152": 3.07}}]}}, "charges_tried_and_not_held_with_the_passivant": {"HSE06": {"+2": "a hole lay in the stack's own filled states, wholly or in part"}}, "run_times": ["r²SCAN relaxation in our DFT code, 78 runs (265 to 267 atoms): 59 to 1,702 s each on 16 vCPUs (AMD EPYC, AMD EPYC 9755, Intel Xeon, Intel Xeon 6975P-C).", "search of the defect's forms with the learned potential PET-MAD, 6 runs (265 to 268 atoms): 171 to 942 s each on 16 vCPUs (AMD EPYC, Intel Xeon).", "r²SCAN single point with a search for lower states in our DFT code, 12 runs (265 to 267 atoms): 199 to 1,689 s each on 16 vCPUs (AMD EPYC, AMD EPYC 9755, Intel Xeon).", "r²SCAN rough single points on the proposed forms in our DFT code, 17 runs (265 to 268 atoms): 50 to 254 s each on 16 vCPUs (AMD EPYC, AMD EPYC 9755, AMD EPYC 9R45, Intel Xeon 6975P-C).", "relaxations with a learned potential, and not DFT, 24 runs (265 to 268 atoms): 4 to 20 s each on one shared H100.", "HSE06 relaxation in our DFT code, 5 runs (265 to 266 atoms): 371 to 3,363 s each on 16 vCPUs (AMD EPYC, Intel Xeon).", "HSE06 single point with a search for lower states in our DFT code, 3 runs (266 to 267 atoms): 37 to 42 s each on one H200.", "HSE06 relaxation in our DFT code, 7 runs (265 atoms): 440 to 1,085 s each on 32 vCPUs (AMD EPYC, Intel Xeon).", "HSE06 single point with a search for lower states in our DFT code, 8 runs (265 atoms): 769 to 2,199 s each on 32 vCPUs (AMD EPYC, Intel Xeon).", "HISS single point with a search for lower states in our DFT code, 7 runs (265 to 268 atoms): 56 to 110 s each on one H100.", "HISS single point with a search for lower states in our DFT code (266 atoms): 93 s on one H200.", "HISS single point with a search for lower states in our DFT code, 3 runs (265 atoms): 716 to 1,839 s each on 32 vCPUs (AMD EPYC, Intel Xeon).", "TASK single point with a search for lower states in our DFT code, 9 runs (265 to 266 atoms): 142 to 1,394 s each on 16 vCPUs (AMD EPYC, Intel Xeon, Intel Xeon 6975P-C).", "r²SCAN relaxation in our DFT code, 41 runs (268 atoms): 11 to 41 s each on one H100.", "r²SCAN single point with a search for lower states in our DFT code, 2 runs (268 atoms): 14 to 16 s each on one H100.", "HSE06 relaxation in our DFT code, 4 runs (267 to 268 atoms): 17 to 35 s each on one H100.", "HSE06 single point with a search for lower states in our DFT code, 3 runs (267 to 268 atoms): 39 to 51 s each on one H100.", "TASK single point with a search for lower states in our DFT code, 2 runs (268 atoms): 18 to 19 s each on one H100.", "r²SCAN displacements of hydrogen in our DFT code (268 atoms): 1,531 s on 16 vCPUs (AMD EPYC 9755).", "HSE06 relaxation in our DFT code, 4 runs (267 atoms): 19 to 29 s each on one H200."]}